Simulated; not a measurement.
{"formula": "CaBi3O6", "space_group": "R-3", "property": "Seebeck coefficient against doping and temperature", "of": {"carriers": "holes"}, "method": {"name": "Boltzmann equation at a constant relaxation time, on HSE06's bands with spin–orbit coupling, as our own script fitted them to its levels and r²SCAN's", "program": "The DFT code and BoltzTraP2 26.3.1", "known_error": "In our tests on five undoped semimetals at 300 K, it had the wrong sign in two, and missed the measured coefficients by 8 to 79 μV/K, while it gave another, Fe₂VAl, a false gap of about 1 eV. In later tests with the DFT code on ScAs and WSi₂, whose bands overlap by over 1 eV, it had the right signs, and missed their small coefficients by up to 7 μV/K. Our only test on a doped crystal whose bands overlap by over 0.1 eV in r²SCAN was Cu₃SbSe₄, which is really a semiconductor, and there it missed measured coefficients by up to 370 μV/K."}, "notes": ["Each mass is that of one parabolic band with as many holes and the same conductivity or Seebeck coefficient. Those are of the holes alone, and count the undoped crystal's own among them.", "While one sign of carrier conducts, the coefficient depends on how the relaxation time changes with energy, and not on its length. The second set of values has scattering in proportion to the density of states, which in doped crystals missed measurements by more, nearly always falling short, and sometimes had the wrong sign. Among undoped semimetals it had the measured sign in CoSi, NbP, NbAs, TaAs and ScAs, but on r²SCAN's bands not in Fe₂VAl.", "Doping only moves the Fermi level in the static crystal's bands, which is crude at 10²¹ per cm³. Phonon drag and polarons are left out, and whether the crystal can be so doped or so heated isn't calculated."], "caution": "Some of these results are doubtful; see the notes after them.", "structure": {"cell": {"a": 9.705, "c": 11.803}, "sites": [["Ca", "3a", 0, 0, 0], ["Ca", "3b", 0, 0, 0.5], ["Bi", "18f", 0.0282, 0.2637, 0.2153], ["O", "18f", -0.0282, 0.2011, 0.4008], ["O", "18f", 0.0395, 0.1889, 0.8619]], "relaxed_in": "r²SCAN", "starting_structure": "a calculated one from the Alexandria database"}, "values": {"net_doping_per_cm3": [1e+18, 1e+19, 1e+20, 1e+21], "seebeck_coefficient_microvolt_per_K": {"300 K": [8, 8, 8, 4], "600 K": [15, 15, 14, 5], "900 K": [18, 18, 17, 4]}, "seebeck_coefficient_with_scattering_by_density_of_states_microvolt_per_K": {"300 K": [9, 9, 8, 5], "600 K": [16, 16, 15, 5], "900 K": [21, 21, 19, 5]}, "seebeck_coefficient_by_axis_microvolt_per_K": {"a": {"300 K": [10, 10, 10, 8], "600 K": [22, 22, 21, 14], "900 K": [32, 32, 31, 20]}, "c": {"300 K": [8, 8, 8, 4], "600 K": [14, 14, 13, 4], "900 K": [17, 17, 16, 2]}}, "conductivity_over_relaxation_time_1e18_per_ohm_m_s": {"300 K": [190, 190, 190, 200], "600 K": [190, 190, 190, 200], "900 K": [180, 180, 180, 190]}, "conductivity_over_relaxation_time_by_axis_1e18_per_ohm_m_s": {"a": {"300 K": [25, 25, 26, 28], "600 K": [25, 25, 25, 28], "900 K": [24, 24, 24, 27]}, "c": {"300 K": [520, 520, 520, 560], "600 K": [510, 510, 510, 540], "900 K": [490, 490, 500, 510]}}, "undoped_seebeck_coefficient_microvolt_per_K": {"300 K": 8, "600 K": 15, "900 K": 18}, "undoped_seebeck_coefficient_with_scattering_by_density_of_states_microvolt_per_K": {"300 K": 9, "600 K": 16, "900 K": 21}, "undoped_seebeck_coefficient_by_axis_microvolt_per_K": {"a": {"300 K": 10, "600 K": 22, "900 K": 32}, "c": {"300 K": 8, "600 K": 14, "900 K": 17}}, "undoped_conductivity_over_relaxation_time_1e18_per_ohm_m_s": {"300 K": 190, "600 K": 190, "900 K": 180}, "undoped_conductivity_over_relaxation_time_by_axis_1e18_per_ohm_m_s": {"a": {"300 K": 25, "600 K": 25, "900 K": 24}, "c": {"300 K": 520, "600 K": 510, "900 K": 490}}, "undoped_carriers_of_each_sign_per_cm3": {"300 K": 2e+21, "600 K": 2e+21, "900 K": 2e+21}, "fermi_level_below_the_valence_band_top_eV": {"300 K": [0.44, 0.44, 0.45, 0.53], "600 K": [0.44, 0.44, 0.45, 0.53], "900 K": [0.44, 0.44, 0.45, 0.53]}, "conductivity_mass_in_electron_masses": {"300 K": [0.76, 0.76, 0.76, 0.82], "600 K": [0.77, 0.77, 0.78, 0.83], "900 K": [0.8, 0.8, 0.8, 0.87]}, "seebeck_mass_in_electron_masses": {"300 K": [0.78, 0.78, 0.77, 0.7], "600 K": [0.8, 0.8, 0.78, 0.65], "900 K": [0.78, 0.78, 0.77, 0.63]}, "highest_power_factor_over_relaxation_time_1e10_W_per_m_K2_s": {"300 K": 1.3, "600 K": 4.0, "900 K": 6.2}, "doping_at_that_power_factor_per_cm3": {"300 K": 1e+17, "600 K": 1e+17, "900 K": 1e+17}, "seebeck_coefficient_at_that_power_factor_microvolt_per_K": {"300 K": 8, "600 K": 15, "900 K": 18}, "overlap_of_these_bands_eV": 0.87}, "ground_state": {"method": "r²SCAN", "program": "dft", "energy_above_hull_meV_per_atom": 93, "magnetic_order": "none"}, "notes_on_the_results": {"notes": ["The bands are r²SCAN's, corrected by a fit to HSE06's own levels at 48 k-points. Near the edges the fit misses a point that is left out of it by about 14 meV, on average.", "The bands have an overlap of 0.87 eV, against an overlap of 0.70 eV in r²SCAN with spin–orbit coupling. A narrow gap or an overlap can change much with the method, and these results with it.", "Within 0.3 eV of their top, the valence bands have maxima at a point near k = (0.02, 0, 0.47) (2 valleys). Here k is in the reciprocal axes of the conventional cell. Valleys with a barrier of under 15 meV between them count as one.", "BoltzTraP2 interpolated the bands from 719 k-points that symmetry leaves distinct, and misses further points in and around the overlap by about 8 meV.", "If the real crystal has a gap, even HSE06 may leave it too narrow or closed, since the structure was relaxed without one, which can move the bonds that set it.", "The undoped crystal's own electrons and holes change the coefficient by 10 μV/K or more up to 10²¹ per cm³ at 300 K, up to 10²¹ at 600 K and up to 10²¹ at 900 K, and the second set's often at heavier doping and lower temperature too. Those values hang on the overlap, and on giving electrons and holes the same relaxation time.", "The undoped values hang on the overlap, and the coefficient above all on the assumption that electrons and holes have the same relaxation time.", "The values without an axis are for grains of all orientations side by side. It can conduct under 5% as well in the plane of a and b as it does at best, so the coefficient there is of little use, and a few carriers of the other sign can set it.", "The highest power factor is sought among the dopings of 10¹⁷ to 10²¹ per cm³ that give the coefficient the carriers' own sign, and leave the Fermi level within 0.5 eV of the overlap. At 300, 600 and 900 K it is still rising at one of those limits. At 300, 600 and 900 K its coefficient is under 100 μV/K in size, so the carriers' own conduction of heat would leave a poor thermoelectric.", "The remaining notes are on the crystal's structure and ground state.", "By the formula's charges, its Bi has a partly filled s shell, so in the real crystal those ions may split into two valences and open a gap. In our tests BaBiO₃, SrBiO₃ and BiO₂ were metals with one Bi site, but had gaps in lower forms with two."]}, "run_times": {"this_property": ["r²SCAN+SOC single point with band energies, 13 runs (20 atoms, 196 k-points): from 30 s (bands at 6 k-points) to 77 s (bands at 90 k-points) on 16 vCPUs (AMD EPYC), summing to 13 min.", "Gaussian-process model of a hybrid's correction to the bands, 4 runs: 2 s each on 4 vCPUs (AMD EPYC), summing to 8 s.", "HSE06+SOC single point with band energies, 7 runs (20 atoms, 3×3×3 k-mesh, bands at 6 k-points, light settings): 1.9 to 2.4 min each on 32 vCPUs (AMD EPYC), summing to 15 min.", "BoltzTraP2, band interpolation and Boltzmann transport (20 atoms, 6 bands, 719 irreducible k-points): 16 s on 4 vCPUs (AMD EPYC).", "BoltzTraP2, band interpolation and search for valleys (20 atoms, 6 bands, 719 irreducible k-points): 13 s on 4 vCPUs (AMD EPYC).", "Together these used 12 vCPU-hours."]}}